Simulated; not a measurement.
{"formula": "FeNi9In2", "space_group": "P4/mmm", "property": "orbital make-up of the electronic states", "method": {"name": "r²SCAN, with Löwdin's projections of the states", "program": "our DFT code", "known_error": "In our tests on 61 crystals, our DFT code and VASP agreed within 0.05 eV on a centre and 1 point on a share nine times in ten, but another choice of orbitals often changes a share by 10 to 60% of itself, and typically moves a centre by 0.1 eV, or by 0.3 for an early metal's d and 0.7 for a metal's p."}, "notes": ["Our DFT code projects the states on free atoms' orbitals, made orthogonal by Löwdin's method, and our own script averages over energy, so counts and shares are approximate.", "A shell's centre is the mean energy of the middle 80% of its filled states, over all its element's atoms, and its marks are the means around their 10% and 90% points. Its count includes its share of the bonds, so a formally empty shell has one too.", "Energies are from the Fermi level, and states are counted down to −12 eV, or −17 for In 5s and In 5p. A shell may have gaps between its marks, so its centre is a mean and needn't be a level. Weight in a distant band can pull a mark far out, and the centre too.", "Densities of states are of both spins, and are converged to about 5%, except beside narrow peaks and in dips. Those at the Fermi level are averaged over about 0.1 eV, so beside a steep edge they take in its tail.", "The rest of the states lies in shells that aren't named, such as most elements' outer s, or in no orbital, as between the atoms. Most metals' empty p shells aren't projected on, so their neighbours' counts and shares take in part of that weight.", "These states are calculated without spin–orbit coupling, which would split In 5p.", "The remaining notes are on the crystal's structure and ground state.", "r²SCAN puts the magnetic metals Cr, Fe and Co too low in energy beside many of their compounds, so one that has been made can seem unstable, most of all where that element is among its competing phases.", "r²SCAN can give a metal moments that are too large, or that the real one lacks, and can choose the wrong order."], "structure": {"cell": {"a": 3.649, "c": 10.868}, "sites": [["Fe", "1a", 0, 0, 0], ["Ni", "1c", 0.5, 0.5, 0], ["Ni", "2e", 0, 0.5, 0.5], ["Ni", "2h", 0.5, 0.5, 0.3287], ["Ni", "4i", 0, 0.5, 0.1515], ["In", "2g", 0, 0, 0.3269]], "relaxed_in": "r²SCAN", "starting_structure": "a guess, made by putting other elements into a known structure and scaling its cell"}, "values": {"filled_shells": {"Fe 3d": {"electrons_per_atom": 6.6, "centre_eV": -3.6, "lower_mark_eV": -5.2, "upper_mark_eV": -1.2}, "Ni 3d": {"electrons_per_atom": 8.8, "centre_eV": -1.98, "lower_mark_eV": -3.7, "upper_mark_eV": -0.8}, "In 5s": {"electrons_per_atom": 1.3, "centre_eV": -6.74, "lower_mark_eV": -9.3, "upper_mark_eV": -2.2}, "In 5p": {"electrons_per_atom": 2.5, "centre_eV": -4.1, "lower_mark_eV": -7.3, "upper_mark_eV": -1.6}}, "states_at_the_fermi_level_per_eV_per_atom": 0.54, "mean_states_per_eV_per_atom_in_ranges_from_the_fermi_level": {"−1.5 to 0 eV": 1.89, "−0.3 to 0 eV": 0.54, "0 to 0.3 eV": 0.64, "0 to 1.5 eV": 0.61}, "shares_at_the_fermi_level_percent": {"Ni 3d": 80, "In 5p": 5, "Fe 3d": 3, "In 5s": 2, "the rest": 10}, "states_at_the_fermi_level_per_eV_per_atom_of_its_element": {"Fe 3d": 0.17, "Ni 3d": 0.57, "In 5s": 0.078, "In 5p": 0.15}}, "ground_state": {"method": "r²SCAN", "program": "our DFT code", "energy_above_hull_meV_per_atom": 50, "magnetic_order": "ferromagnetic"}, "notes_on_the_results": {"notes": ["Within 1.5 eV of the Fermi level the density of states, per eV and atom and averaged over about 0.1 eV, is highest (3.31) at −1.35 eV. It stays above half of that from −1.93 to −0.68 eV, which reaches beyond those 1.5 eV. Within 1.5 eV of the Fermi level it is lowest (0.34) at +0.60 eV."]}, "run_times": {"this_property": ["Our DFT code, r²SCAN single point with density of states (12 atoms, 400 k-points, 1,944-point k-mesh for the density of states, spin-polarised): 68 s on 16 vCPUs (AMD EPYC)."]}}